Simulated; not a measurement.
{"series": "Mg in place of Si at the grain boundaries of TiSi2 (C54)", "what_changes": "the boundary", "about": "These values are gathered from the members' own records, and the series may have further members that aren't given here. A pair of members is compared in the methods that have both. The methods disagree on it if two put it in opposite orders, each by more than any stated margin, and it's otherwise too close to tell if one is within that margin. Signs are counted likewise. A percentage is null where the mean size is within the margin. Agreement between methods doesn't show that they're right.", "quantities": [{"quantity": "segregation energy, in eV: the guest's lowest form at the boundary less its lowest in the bulk, so negative where it's bound", "methods_and_checks": ["r²SCAN relaxations, from a learned potential's search, with the other methods as single points on those structures, scaled to their own lattices. They're at 0 K, with one guest in a small periodic cell. A guest is kept to its named sort of site, in the bulk too, though it may prefer another. In our tests on 6 cases in conducting compounds, twice the area moved the lowest segregation energy by 0.03 eV on average (3% of the mean size, and at most 0.05 eV), and the change in the work of separation by 0.02 eV on average (2% of the mean size, and at most 0.03 eV). Harder searches on other potentials found a form over 0.05 eV lower, in the bulk or at the boundary, in 1 of 20 random cases, and on the faces in 1 of 20. The wider cells were of NiAl, RuAl and TiN, the searches were in those, ZrN and TaN, and neither had a silicide or an antisite. Too few measurements could be compared to pass or fail our segregation energies in conducting compounds. Against the only one, a loosely measured free energy in NiAl, r²SCAN bound the guest too strongly, by 438% of the measured size."], "members": [{"member": "(011) twin boundary", "r²SCAN": 0.02, "PBEsol": -0.01, "RPBE": 0.01}, {"member": "(131) twin boundary", "r²SCAN": -0.7, "PBEsol": -0.74, "RPBE": -0.65}, {"member": "(113) twin boundary", "r²SCAN": -1.62, "PBEsol": -1.57, "RPBE": -1.5}], "agreement": {"margin": 0.05, "all methods": {"on_each_member's_sign": {"agree": 2, "disagree": 0, "too_close_to_tell": 1}, "on_each_pair's_order": {"agree": 3, "disagree": 0}}, "PBEsol against r²SCAN": {"on_each_member's_sign": {"agree": 2, "disagree": 0, "too_close_to_tell": 1}, "on_each_pair's_order": {"agree": 3, "disagree": 0}, "mean_difference": -0.00667, "mean_absolute_difference_as_percent_of_the_mean_size": 5.1, "mean_absolute_difference_in_changes_between_members_as_percent_of_their_mean_size": 5.5}, "RPBE against r²SCAN": {"on_each_member's_sign": {"agree": 2, "disagree": 0, "too_close_to_tell": 1}, "on_each_pair's_order": {"agree": 3, "disagree": 0}, "mean_difference": 0.0533, "mean_absolute_difference_as_percent_of_the_mean_size": 7.7, "mean_absolute_difference_in_changes_between_members_as_percent_of_their_mean_size": 7.9}}}, {"quantity": "change in the ideal work of separation, in eV for each guest, when the boundary is parted into two free faces, with the guest in its lowest form on or just under either face", "methods_and_checks": ["r²SCAN relaxations, from a learned potential's search, with the other methods as single points on those structures, scaled to their own lattices. They're at 0 K, with one guest in a small periodic cell. A guest is kept to its named sort of site, in the bulk too, though it may prefer another. In our tests on 6 cases in conducting compounds, twice the area moved the lowest segregation energy by 0.03 eV on average (3% of the mean size, and at most 0.05 eV), and the change in the work of separation by 0.02 eV on average (2% of the mean size, and at most 0.03 eV). Harder searches on other potentials found a form over 0.05 eV lower, in the bulk or at the boundary, in 1 of 20 random cases, and on the faces in 1 of 20. The wider cells were of NiAl, RuAl and TiN, the searches were in those, ZrN and TaN, and neither had a silicide or an antisite. Too few measurements could be compared to pass or fail our changes to cohesion in conducting compounds. r²SCAN had the right sign for 0 of 2 guests that mechanical tests find to strengthen NiAl's boundaries, or for 2 of 2 with the guest left where the cut finds it. No other compound was checked."], "members": [{"member": "(011) twin boundary", "note": "Relaxed again without the guest, the host of the lowest form on the faces ends in another form, 0.22 eV below the clean parted cell in r²SCAN. The guest's energies there count from that host. If it takes that form only once the guest has gone, they're too high by as much.", "r²SCAN": -1.49, "PBEsol": -1.58, "RPBE": -1.35}, {"member": "(131) twin boundary", "r²SCAN": -1.01, "PBEsol": -1.01, "RPBE": -0.91}, {"member": "(113) twin boundary", "note": "So its faces are metastable, and the value of a guest that disturbs them is unsure by up to about 0.5 eV. "}]}]}